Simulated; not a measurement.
{"formula": "Ca4Pd5P5", "space_group": "Cmcm", "property": "Bader charges", "method": {"name": "r²SCAN, with Bader's analysis of the density", "program": "our DFT code", "known_error": "In our tests on over 100 crystals, our DFT code's and VASP's mean charges of an element differed by 0.01 e in the median, and by about 0.3 e at most, in perchlorates, where our DFT code's match a calculation with all the electrons."}, "notes": ["Sites are numbered by element in the order of the structure's list, and are given only where an element's atoms differ by 0.05 e or more.", "A Bader charge is not an oxidation state: in a salt it's usually smaller, and in an alloy it also counts how the atoms share the space.", "Our own script averages the atoms' charges, and gives any maximum of the density on a bond between two like atoms of a non-metal or metalloid to those atoms.", "Electrons between the atoms, as in an electride, count as an atom's unless the density has a maximum there."], "values": {"mean_charges_e": {"Ca": 1.45, "Pd": -0.46, "P": -0.7}, "charges_of_unlike_sites_e": {"Pd1": -0.21, "Pd2": -0.62, "Pd3": -0.22, "Pd4": -0.63, "Pd5": -0.62, "P1": -0.55, "P2": -0.73, "P3": -0.7, "P4": -0.94, "P5": -0.59}, "mean_basin_volumes_Å3": {"Ca": 13.2, "Pd": 20.7, "P": 20.9}}, "structure": {"cell": {"a": 4.086, "b": 31.148, "c": 8.186}, "sites": [["Ca", "8f", 0, 0.1939, 0.0054], ["Ca", "8f", 0, 0.4204, 0.5015], ["Pd", "4a", 0, 0, 0], ["Pd", "4c", 0, 0.1194, 0.25], ["Pd", "4c", 0, 0.4999, 0.25], ["Pd", "4c", 0, 0.7346, 0.25], ["Pd", "4c", 0, 0.8789, 0.25], ["P", "4c", 0, 0.0447, 0.25], ["P", "4c", 0, 0.2709, 0.25], ["P", "4c", 0, 0.3422, 0.25], ["P", "4c", 0, 0.6577, 0.25], ["P", "4c", 0, 0.9542, 0.25]], "relaxed_in": "r²SCAN", "starting_structure": "a calculated one from the Materials Project"}, "ground_state": {"method": "r²SCAN", "program": "our DFT code", "energy_above_hull_meV_per_atom": 1, "magnetic_order": "none"}, "run_times": {"this_property": ["Our DFT code, r²SCAN single point with Bader charges (28 atoms, 288 k-points): 43 s on 16 vCPUs (AMD EPYC)."]}}